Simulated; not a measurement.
{"formula": "CaSc2Mg3", "space_group": "P4/mmm", "property": "relaxed structure and formation energy", "method": {"name": "r²SCAN", "program": "dft", "known_error": "On alloys and other crystals with few anions or none in our tests, it missed measured formation enthalpies by 0.05 eV per atom and volumes by 1.5% on average. Its competing phases and elements may have used any of our builds. Put on one zero, their energies agreed within 0.13 meV per atom in nine of ten, but about one magnetic run in fifty ended in another state."}, "notes": ["A learned potential took the relaxation's first steps, and DFT finished it. No distortion of lower symmetry was looked for, except any that an order of spins or orbitals brings, so the crystal may be unstable against one.", "The hull is built from a list of measured and predicted phases of these elements, in the same method. Most of those were relaxed by a learned potential and then loosely by DFT, which in a few left the potential's cell as it was.", "In our tests the cohesive energies of 22 transition metals missed by 0.4 eV per atom on average, and a compound carries its elements' errors in proportion.", "The states at the Fermi level are averaged over about 0.1 eV.", "A label such as Mg1 counts that element's sites, in the structure's order.", "The formation energy is relative to fcc Ca, hcp Sc (ferromagnetic in r²SCAN, unlike the real metal; the moments lower that metal by about 40 meV per Sc atom) and hcp Mg.", "Our list of phases has no other structure of this formula, so none was compared."], "caution": "Some of these results are doubtful; see the notes after them.", "structure": {"cell": {"a": 3.671, "c": 11.448}, "sites": [["Ca", "1a", 0, 0, 0], ["Sc", "2g", 0, 0, 0.3475], ["Mg", "1d", 0.5, 0.5, 0.5], ["Mg", "2h", 0.5, 0.5, 0.1941]], "relaxed_in": "r²SCAN", "before_relaxation": {"source": "a calculated one from the Alexandria database", "space_group": "P4/mmm", "cell": {"a": 3.672, "c": 11.404}, "sites": [["Ca", "1a", 0, 0, 0], ["Sc", "2g", 0, 0, 0.3498], ["Mg", "1d", 0.5, 0.5, 0.5], ["Mg", "2h", 0.5, 0.5, 0.1936]]}}, "values": {"formation_energy_eV_per_atom": -0.04, "energy_above_hull_meV_per_atom": 40, "cohesive_energy_eV_per_atom": 2.59, "band_gap_eV": 0.0, "states_at_fermi_level_per_eV_per_atom": 0.71, "unenhanced_sommerfeld_coefficient_mJ_per_K2_per_mol_of_atoms": 1.67, "density_g_per_cm3": 2.18, "volume_Å3_per_atom": 25.72, "magnetic_order": "antiferromagnetic", "kind_of_order_is_decided_in_this_method": true, "net_moment_μB_per_formula_unit": 0.0, "dimensions_of_bonding": 3, "is_polar": false, "nearest_neighbours_Å": {"Sc–Mg": 3.13, "Ca–Mg": 3.42}, "neighbours": {"Ca": "8 Mg at 3.42 Å and 4 Ca at 3.67 Å", "Sc": "8 Mg at 3.13 Å and 5 Sc (1 at 3.49 and 4 at 3.67 Å)", "Mg1": "8 Sc at 3.13 Å and 6 Mg (2 at 3.50 and 4 at 3.67 Å)", "Mg2": "4 Sc at 3.13 Å, 4 Ca at 3.42 Å and 5 Mg (1 at 3.50 and 4 at 3.67 Å)"}, "shortest_distances_of_other_pairs_Å": {"Ca–Sc": 3.98}, "lowest_mixture_of_other_formulas": [{"formula": "CaMg2", "space_group": "P6_3/mmc", "share_of_atoms": 0.5, "formation_energy_eV_per_atom": -0.131, "structure_is_from": "the Materials Project"}, {"formula": "Sc4Mg3", "space_group": "I4/mmm", "share_of_atoms": 0.389, "formation_energy_eV_per_atom": -0.036, "structure_is_from": "Alexandria"}, {"formula": "Sc", "share_of_atoms": 0.111}], "energy_above_that_mixture_meV_per_atom": 40}, "notes_on_the_results": {"notes": ["Only some starts reach its moments, and DFT often gives such a metal moments that the real one lacks, so this one's may not be real."]}, "run_times": {"relaxation_and_ground_state": ["The learned potential PET-MAD, first guess at the structure, which DFT may not use (6 atoms): 13 s on 4 vCPUs (Intel Xeon).", "r²SCAN single point, 20 runs: from 5 s (6 atoms, 196 k-points, light settings) to 24 s (12 atoms, 128 k-points, spin-polarised, light settings) on 4 vCPUs (AMD EPYC), summing to 4.3 min.", "r²SCAN single point (12 atoms, 392 k-points, spin-polarised): 21 s on 16 vCPUs (Intel Xeon).", "r²SCAN relaxation, 3 runs (spin-polarised): from 15 s (6 atoms, 256 k-points, 5 steps) to 45 s (12 atoms, 392 k-points, 4 steps) on 16 vCPUs (AMD EPYC), summing to 80 s.", "r²SCAN single point with band energies (12 atoms, 392 k-points, bands at 96 k-points, spin-polarised): 39 s on 16 vCPUs (AMD EPYC).", "Together these used 55 vCPU-minutes."]}}